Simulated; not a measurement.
{"formula": "Mn2CuSb3", "space_group": "P-4m2", "property": "orbital make-up of the electronic states", "method": {"name": "r²SCAN, with Löwdin's projections of the states", "program": "our DFT code", "known_error": "In our tests on 61 crystals, our DFT code and VASP agreed within 0.05 eV on a centre and 1 point on a share nine times in ten, but another choice of orbitals often changes a share by 10 to 60% of itself, and typically moves a centre by 0.1 eV, or by 0.3 for an early metal's d and 0.7 for a metal's p."}, "notes": ["Our DFT code projects the states on free atoms' orbitals, made orthogonal by Löwdin's method, and our own script averages over energy, so counts and shares are approximate.", "A shell's centre is the mean energy of the middle 80% of its filled states, over all its element's atoms, and its marks are the means around their 10% and 90% points. Its count includes its share of the bonds, so a formally empty shell has one too.", "Energies are from the Fermi level, and states are counted down to −12 eV, or −17 for Sb 5s and Sb 5p. A shell may have gaps between its marks, so its centre is a mean and needn't be a level. Weight in a distant band can pull a mark far out, and the centre too.", "Densities of states are of both spins, and are converged to about 5%, except beside narrow peaks and in dips. Those at the Fermi level are averaged over about 0.1 eV, so beside a steep edge they take in its tail.", "The rest of the states lies in shells that aren't named, such as most elements' outer s, or in no orbital, as between the atoms. Most metals' empty p shells aren't projected on, so their neighbours' counts and shares take in part of that weight.", "These states are calculated without spin–orbit coupling, which would split Sb 5p.", "The remaining notes are on the crystal's structure and ground state.", "r²SCAN can give a metal moments that are too large, or that the real one lacks, and can choose the wrong order.", "r²SCAN's large moments on Mn made several metals' volumes over 5% too large in our tests."], "values": {"filled_shells": {"Mn 3d": {"electrons_per_atom": 5.7, "centre_eV": -3.04, "lower_mark_eV": -4.5, "upper_mark_eV": -1.1}, "Cu 3d": {"electrons_per_atom": 9.8, "centre_eV": -3.09, "lower_mark_eV": -4.2, "upper_mark_eV": -2.1}, "Sb 5s": {"electrons_per_atom": 1.8, "centre_eV": -9.51, "lower_mark_eV": -11.6, "upper_mark_eV": -3.6}, "Sb 5p": {"electrons_per_atom": 3.6, "centre_eV": -3.51, "lower_mark_eV": -6.9, "upper_mark_eV": -0.8}}, "states_at_the_fermi_level_per_eV_per_atom": 0.52, "mean_states_per_eV_per_atom_in_ranges_from_the_fermi_level": {"−1.5 to 0 eV": 0.54, "−0.3 to 0 eV": 0.48, "0 to 0.3 eV": 0.49, "0 to 1.5 eV": 0.53}, "shares_at_the_fermi_level_percent": {"Mn 3d": 40, "Sb 5p": 39, "Cu 3d": 4, "Sb 5s": 4, "the rest": 13}, "states_at_the_fermi_level_per_eV_per_atom_of_its_element": {"Mn 3d": 0.62, "Cu 3d": 0.13, "Sb 5s": 0.038, "Sb 5p": 0.4}}, "structure": {"cell": {"a": 3.834, "c": 7.865}, "sites": [["Mn", "2g", 0, 0.5, 0.2608], ["Cu", "1a", 0, 0, 0], ["Sb", "1b", 0.5, 0.5, 0], ["Sb", "2g", 0, 0.5, 0.6273]], "relaxed_in": "r²SCAN", "starting_structure": "a calculated one from the Alexandria database"}, "ground_state": {"method": "r²SCAN", "program": "our DFT code", "energy_above_hull_meV_per_atom": 161, "magnetic_order": "antiferromagnetic"}, "notes_on_the_results": {"notes": ["Within 1.5 eV of the Fermi level the density of states, per eV and atom and averaged over about 0.1 eV, is highest (0.78) at +1.40 eV. Within 1.5 eV of the Fermi level it is lowest (0.42) at +0.95 eV."]}, "run_times": {"this_property": ["Our DFT code, r²SCAN single point with density of states (6 atoms, 405 k-points, 2,601-point k-mesh for the density of states, spin-polarised): 65 s on 16 vCPUs (Intel Xeon)."]}}